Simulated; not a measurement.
{"formula": "NdSb", "space_group": "Fm-3m", "property": "band gap", "method": {"name": "HSE06, without phonons or spin–orbit coupling", "program": "our DFT code", "known_error": "In our tests HSE06 closed several narrow gaps, of up to 0.3 eV, and an optical one of 0.75 eV. A zero can also be false where the real crystal has a lower symmetry."}, "notes": ["The remaining notes are on the crystal's structure and ground state.", "Nd is calculated as trivalent, with its 4f electrons held in the core, so their moment and levels are left out. Its PAW file is pslibrary's, regenerated with an added f projector that was set by agreement with VASP.", "The ground state's values with spin–orbit coupling are our DFT code's without it, plus the changes that VASP finds in r²SCAN, since our DFT code can't add it with our PAW files that hold 4f electrons in the core."], "structure": {"cell": {"a": 6.37}, "sites": [["Nd", "4a", 0, 0, 0], ["Sb", "4b", 0.5, 0.5, 0.5]], "relaxed_in": "r²SCAN+rVV10", "starting_structure": "a measured one from the Crystallography Open Database"}, "values": {"band_gap_eV": 0.0}, "ground_state": {"method": "r²SCAN+rVV10", "program": "our DFT code", "energy_above_hull_meV_per_atom": 0, "band_gap_eV": 0.0, "band_gap_with_spin_orbit_eV": 0.0, "magnetic_order_without_4f_moments": "none"}, "run_times": {"this_property": ["Our DFT code, HSE06 single point (2 atoms, 6×6×6 k-mesh): 6 s on 16 vCPUs (AMD EPYC)."]}}